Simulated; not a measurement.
{"formula": "Ra2SrSe3", "space_group": "P-3m1", "property": "point defect", "of": {"defect": "La on Sr's site"}, "method": {"name": "r²SCAN+rVV10 supercell at one k-point, searched from several starting structures in PBEsol, corrected for its size, and set against HSE06's band edges", "program": "VASP 6.6.1, with our DFT code for the band edges and the permittivity, and pydefect 0.10.1 for the correction", "known_error": "Twenty donors' levels were 0.15 eV from measured ones on average, but the seven deeper than 0.1 eV were 0.4 off and the worst 1.4; formation energies were 0.5 eV off for Schottky and Frenkel pairs, nearly all in halides, and a like calculation of neutral oxygen vacancies was 0.8 eV off."}, "notes": ["Charges from +1 to −1 were calculated, in a supercell of 54 atoms whose images lie 14.0 Å apart. There, at one mean-value k-point, away from Γ, VASP relaxed nine defect structures with PBEsol, and then, with r²SCAN+rVV10, the best at each charge that the defect held. A relaxation stops, often at its first step in the second functional, once it is predicted to gain under 4 meV more in the first or 8 meV in the second, and that gain is counted. One that runs out of steps may have up to 50 meV left. The size correction (after Kumagai and Oba) uses a static permittivity of 11.4 to 11.6 by axis.", "The remaining notes are on the crystal's structure and ground state.", "Nearly all the compounds of Ra from which the hull is built are copies of like elements' compounds, so a missing competing phase is likelier than usual.", "The gap in r²SCAN+rVV10 is typically 20 to 30% too narrow, by our tests.", "With spin–orbit coupling a gap in r²SCAN+rVV10 is usually too narrow, so it needn't be nearer the real one than the gap without."], "caution": "Some of these results are doubtful; see the notes after them.", "values": {"host_band_gap_eV": 2.96, "stable_charges": [1, 0], "transition_levels": [{"charges": "+1/0", "above_valence_band_eV": 2.92, "below_conduction_band_eV": 0.04, "kind": "shallow donor"}], "formation_energy_with_fermi_level_at_valence_band_top_eV": {"+1": -2.47, "0": 0.44}, "formation_energy_with_fermi_level_in_mid_gap_eV": -0.99, "growth_for_these_energies": {"favours_the_defect": "most", "chemical_potentials_from_elements_at_0_K_eV": {"La": -0.05, "Sr": -0.27}, "in_equilibrium_with": ["the phases into which the crystal would decompose, in its place", "solid SrSe from the Materials Project", "solid LaSe from the Materials Project"]}}, "structure": {"cell": {"a": 4.67, "c": 11.512}, "sites": [["Ra", "2d", "1/3", "2/3", 0.3243], ["Sr", "1a", 0, 0, 0], ["Se", "1b", 0, 0, 0.5], ["Se", "2d", "1/3", "2/3", 0.8514]], "relaxed_in": "r²SCAN+rVV10", "starting_structure": "a guess, made by putting other elements into another crystal's structure, with its cell estimated from like compounds, by learned potentials and a fit to DFT's volumes"}, "ground_state": {"method": "r²SCAN+rVV10", "program": "our DFT code", "energy_above_hull_meV_per_atom": 22, "magnetic_order": "none"}, "notes_on_the_results": {"notes": ["Aligned by the mean electrostatic potential, HSE06's valence-band top lies 0.33 eV below r²SCAN+rVV10's, and its conduction-band bottom 0.17 eV above r²SCAN+rVV10's, whose gap is 2.46 eV with the supercell's settings. These values leave out spin–orbit coupling, which narrows the ground state's gap by 0.14 eV. Unless it is said below, a deep level stays put while those edges move, so its depth changes by that edge's shift.", "The level (+1/0) is shallow: no deeper state of its electron was found by a search that began in PBEsol, and a hydrogen-like model with a calculated band mass of 0.42 free-electron masses binds it by roughly 0.043 eV.", "At a charge of +1, it has 6 Se at 3.07 Å, where Sr had 6 Se at 3.19 Å.", "These energies put the crystal 22 meV per atom above its competing phases of other formulas, which is within the functional's error, so it is taken as level with them, which narrows the chemical potentials' range or fixes them.", "Where La has a partly filled d or f shell, its levels are less sure, since r²SCAN misplaces such a shell. At a charge of −1 the extra electrons spread widely from each of the search's usual starting structures that settled in PBEsol, whose conduction band lies too low. So three distorted starting structures were relaxed again at a k-point where that band lies 0.29 eV higher. None gave a settled structure with those electrons localised in the gap. A DX centre isn't ruled out.", "With the Fermi level less than 2.47 eV above the valence-band top its energy is below zero, so it would form until it had pushed the Fermi level back.", "Only the nearest neighbours are listed, so longer bonds may be left out. HSE06 often makes so wide a gap too narrow, by a few tenths of an eV or, in the widest, by over 2 eV, so levels may lie further from one edge or both than is given, and one just inside the true gap may be missed. The edges' error also passes into the formation energies of charged states, and of those with a shallow or localised carrier."]}, "run_times": {"this_property": ["Our DFT code, r²SCAN single point, 2 runs (6 atoms): 9 s (50 k-points) and 15 s (243 k-points) on 4 vCPUs (Intel Xeon).", "Our DFT code, r²SCAN single point with band energies, 3 runs (6 atoms): from 8 s (72 k-points, bands at 4 k-points) to 17 s (50 k-points, bands at 52 k-points) on 4 vCPUs (Intel Xeon), summing to 38 s.", "Our DFT code, HSE06 single point with band energies (6 atoms, 50 k-points, bands at 1 k-point): 1.7 min on 16 vCPUs (Intel Xeon).", "Our DFT code, r²SCAN DFPT Γ-point phonons, permittivity and Born charges with their ground state (6 atoms, 72 k-points, 72-point k-mesh for the field's response in a reduced basis, 400-point k-mesh for the sum of the electric susceptibility): 3.1 min on 16 vCPUs (Intel Xeon).", "pydefect, finite-size charge corrections, 9 runs: 2 to 3 s each on 4 vCPUs (AMD EPYC), summing to 26 s.", "Its runs, timed or not, include those on the perfect crystal, and any on an element, but not those behind its hull of competing phases."]}}